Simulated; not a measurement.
{"formula": "PdSnS", "space_group": "Pca2_1", "property": "lattice thermal conductivity", "of": {"temperature_K": 600}, "method": {"name": "the phonons' Boltzmann equation with three-phonon, four-phonon and isotope scattering, and wave-like tunnelling between branches, on forces from r²SCAN", "program": "The DFT code, phono3py 4.13 and FourPhonon 1.3, with our own scripts for the force constants", "known_error": "In our test of r²SCAN near 300 K on 44 crystals that are bonded in three dimensions, it lay typically 13% above single crystals' measured values and 50% above polycrystals', and one in ten was off by a factor of 2."}, "notes": ["The crystal is taken as perfectly ordered, and any mixing of its elements on one kind of site, as in a solid solution, would usually lower the conductivity, and greatly if their masses differ widely.", "The conductivity is a mean over directions, for the perfect lattice as it is at 0 K, whether or not that survives to this temperature.", "The force constants were fitted to the forces in 118 randomly displaced supercells, without the long-range forces of Born charges, for which the crystal's gap in r²SCAN is too narrow.", "The strongest bonds set the cubic forces' share, which says little of a loosely held atom.", "The carriers' medians are weighted by the heat that each mode carries, and that of the free path needn't be the product of the other two. These medians follow whichever modes still carry the heat, so more scattering can raise them.", "Branches are counted from the lowest at each wavevector.", "The phonons' mesh has 729 wavevectors, and a listed mode's share of the heat is that of all its equivalent wavevectors together. The modes nearest Γ also stand for the longer waves that the mesh misses, so their shares, and those of the lowest frequencies, depend on the mesh.", "Tunnelling between branches is in the conductivity, and is left out of the shares of the heat and of the medians.", "Wavevectors q are in the reciprocal axes of the conventional cell.", "The values leave out spin–orbit coupling."], "caution": "The crystal's structure or ground state is in some doubt; see the notes after the results.", "structure": {"cell": {"a": 6.181, "b": 6.186, "c": 6.15}, "sites": [["Pd", "4a", 0.0062, 0.2346, 0], ["Sn", "4a", 0.1128, 0.6354, 0.1096], ["S", "4a", 0.1228, 0.1299, 0.3764]], "relaxed_in": "r²SCAN", "starting_structure": "a calculated one from the Open Quantum Materials Database"}, "values": {"conductivity_W_per_m_K": 5.5, "conductivity_by_axis_W_per_m_K": {"a": 5.4, "b": 4.7, "c": 6.4}, "isotopically_pure_conductivity_W_per_m_K": 5.6, "conductivity_in_100_nm_grains_W_per_m_K": 3.3, "conductivity_by_axis_within_one_100_nm_grain_W_per_m_K": {"a": 3.4, "b": 2.7, "c": 3.9}, "frequency_below_which_heat_is_carried_in_100_nm_grains_cm-1": {"50%": 61, "90%": 107}, "percent_of_heat_by_the_lowest_three_branches_in_100_nm_grains": 76, "lattice_thermal_diffusivity_mm2_per_s": 2.7, "isochoric_heat_capacity_MJ_per_m3_K": 2.07, "heat_carriers": {"median_free_path_nm": 54, "median_speed_km_per_s": 2.4, "median_lifetime_ps": 18, "percent_of_heat_capacity_that_carries_half_the_heat": 0.9}, "frequency_below_which_heat_is_carried_cm-1": {"50%": 48, "90%": 91}, "percent_of_heat_by_frequency_cm-1": {"0 to 40": 35, "40 to 60": 28, "60 to 80": 22, "80 to 100": 7, "100 to 120": 4, "over 120": 4}, "percent_of_heat_by_branch": {"1": 24, "2": 27, "3": 33, "4": 3, "5": 3, "6": 1, "7 to 36": 9}, "modes_that_carry_the_most_heat": [{"branch": 3, "at": "q = (0, 0, 1/9)", "equivalent_wavevectors": 2, "frequency_cm-1": 31, "speed_km_per_s": 5.0, "lifetime_ps": 100, "percent_of_heat": 4.2}, {"branch": 3, "at": "q = (0, 1/9, 0)", "equivalent_wavevectors": 2, "frequency_cm-1": 31, "speed_km_per_s": 5.0, "lifetime_ps": 73, "percent_of_heat": 3.0}, {"branch": 3, "at": "q = (1/9, 0, 0)", "equivalent_wavevectors": 2, "frequency_cm-1": 30, "speed_km_per_s": 4.9, "lifetime_ps": 70, "percent_of_heat": 2.8}, {"branch": 3, "at": "q = (0, 1/9, 1/9)", "equivalent_wavevectors": 4, "frequency_cm-1": 40, "speed_km_per_s": 4.5, "lifetime_ps": 48, "percent_of_heat": 2.7}, {"branch": 3, "at": "q = (1/9, 0, 1/9)", "equivalent_wavevectors": 4, "frequency_cm-1": 40, "speed_km_per_s": 4.6, "lifetime_ps": 40, "percent_of_heat": 2.4}, {"branch": 3, "at": "q = (1/9, 1/9, 1/9)", "equivalent_wavevectors": 8, "frequency_cm-1": 48, "speed_km_per_s": 4.4, "lifetime_ps": 25, "percent_of_heat": 2.4}, {"branch": 3, "at": "q = (1/9, 1/9, 0)", "equivalent_wavevectors": 4, "frequency_cm-1": 40, "speed_km_per_s": 4.6, "lifetime_ps": 35, "percent_of_heat": 2.1}, {"branch": 2, "at": "q = (1/9, 1/9, 1/9)", "equivalent_wavevectors": 8, "frequency_cm-1": 29, "speed_km_per_s": 2.8, "lifetime_ps": 40, "percent_of_heat": 1.5}], "heat_capacity_weighted_anharmonic_linewidth_percent_of_frequency": 1.5, "cubic_forces_at_classical_thermal_displacements_percent_of_harmonic": 24, "four_phonon_percent_of_heat_carrying_phonons_scattering": 8, "tunnelling_percent_of_conductivity": 2}, "ground_state": {"method": "r²SCAN", "program": "dft", "energy_above_hull_meV_per_atom": 0, "magnetic_order": "none"}, "notes_on_the_results": {"notes": ["The conductivity would be 9% higher without four-phonon scattering, and 1% lower in the relaxation-time approximation.", "Our own correction for the longest sound waves, which phono3py's mesh samples poorly, gives 12% of the conductivity.", "The grains' walls are taken to scatter every phonon. The conductivity in grains includes 0.10 W/(m K) of tunnelling, which was calculated again with the walls' scattering added to the modes' widths. The values by axis within one grain include tunnelling.", "By the fitted force constants, the lowest optical mode at Γ is 84 cm⁻¹, moving the atoms mostly along c, with 61% of its kinetic energy on Sn and 33% on Pd; and the lowest mode of the waves that double the cell, at q = (0, 1/2, 0), is 50 cm⁻¹, moving the atoms mostly along c, with 61% of its kinetic energy on Sn and 32% on Pd. A mode can be low because its atoms are heavy, so these shares needn't show which atom is held most loosely.", "A separate calculation of its harmonic spectrum, by frozen waves, found no imaginary mode at its own wavevectors.", "The remaining notes are on the crystal's structure and ground state.", "In r²SCAN, a gap as narrow as this crystal's is often half the real one, or less."]}, "run_times": {"this_property": ["Drawing of randomly displaced supercells: 2 s on 4 vCPUs (AMD EPYC).", "r²SCAN single point, 122 runs: from 10 s (36 atoms, 3×3×3 k-mesh) to 2.0 min (60 atoms, 24 k-points) on 16 vCPUs, summing to 59 min.", "phono3py and FourPhonon, phonon Boltzmann transport with three-phonon scattering and randomly sampled four-phonon processes, after a fit of force constants to given forces (12 atoms, 729 three-phonon q-points): 3.3 min on 16 vCPUs (Intel Xeon).", "Together these used 17 vCPU-hours."]}}